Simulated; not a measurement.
{"formula": "BaZnAs2O7", "space_group": "P2_1/c", "property": "elastic stiffness", "method": {"name": "r²SCAN, from the stresses under strains of about 1% with the atoms relaxed, at 0 K", "program": "dft", "known_error": "In our tests of r²SCAN on semiconductors and insulators without moments, the bulk modulus was typically 6% from the measured one (167 crystals), and the shear modulus 4%, mostly too high (57)."}, "notes": ["The constants are the independent ones, in Voigt's notation, with x along a and y in the plane of a and b.", "The first three moduli are a polycrystal's, as Hill's means of Reuss's and Voigt's bounds, and they give the sound speeds and the Debye temperature. The hydrostatic bulk modulus is a single crystal's, in the limit of zero pressure. The minimum conductivity is Cahill's estimate of what vibrations alone would carry in the same solid fully disordered, at high temperature, and isn't the crystal's.", "An elastically stable crystal can still have unstable vibrations.", "The remaining notes are on the crystal's structure and ground state.", "The gap in r²SCAN is typically 20 to 30% too narrow, by our tests."], "values": {"bulk_modulus_GPa": 58.6, "shear_modulus_GPa": 30.2, "young_modulus_GPa": 77.2, "poisson_ratio": 0.28, "elastically_stable": true, "elastic_constants_GPa": {"C11": 88.6, "C12": 48.7, "C13": 38.8, "C22": 104, "C23": 43.0, "C33": 81.0, "C44": 33.1, "C55": 37.8, "C66": 41.3, "C15": -9.9, "C25": -10.4, "C35": 5.5, "C46": -9.0}, "density_g_per_cm3": 4.78, "hydrostatic_bulk_modulus_GPa": 57.9, "bulk_modulus_bounds_GPa": [57.9, 59.4], "shear_modulus_bounds_GPa": [28.4, 32.0], "universal_anisotropy_index": 0.66, "bulk_over_shear_modulus": 1.94, "young_moduli_along_x_y_z_GPa": [58.5, 67.7, 54.4], "linear_compressibilities_along_x_y_z_per_TPa": [6.16, 3.93, 7.2], "longitudinal_sound_speed_km_per_s": 4.55, "transverse_sound_speed_km_per_s": 2.51, "mean_sound_speed_km_per_s": 2.8, "debye_temperature_K": 340, "minimum_lattice_thermal_conductivity_W_per_m_K": 0.89}, "structure": {"cell": {"a": 5.644, "b": 8.556, "c": 14.504, "beta": 112.8}, "sites": [["Ba", "4e", 0.0019, 0.1529, 0.2855], ["Zn", "4e", 0.282, 0.1488, 0.6129], ["As", "4e", 0.3418, 0.6857, 0.0133], ["As", "4e", 0.4066, 0.5333, 0.6574], ["O", "4e", 0.0913, 0.6637, 0.9038], ["O", "4e", 0.1595, 0.5607, 0.6902], ["O", "4e", 0.307, 0.5913, 0.1093], ["O", "4e", 0.3239, 0.1211, 0.7639], ["O", "4e", 0.3276, 0.6133, 0.5375], ["O", "4e", 0.3642, 0.1515, 0.4854], ["O", "4e", 0.4821, 0.1536, 0.1486]], "relaxed_in": "r²SCAN", "starting_structure": "a measured one from the Crystallography Open Database"}, "ground_state": {"method": "r²SCAN", "program": "dft", "energy_above_hull_meV_per_atom": 0, "magnetic_order": "none"}, "run_times": {"this_property": ["r²SCAN relaxation in a fixed cell for the elastic constants, 8 runs (44 atoms, 30 k-points): from 29 s (2 steps) to 2.8 min (7 steps) on 16 vCPUs, summing to 13 min.", "r²SCAN relaxation in a fixed cell for the elastic constants (44 atoms, 30 k-points, 6 steps): 5 s on one H100 GPU.", "Together these used 3.5 vCPU-hours and 5 s of an H100."]}}